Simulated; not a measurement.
{"formula": "Ba4SrH10", "space_group": "R-3m", "property": "electric field gradients and quadrupole couplings", "method": {"name": "r²SCAN", "program": "dft", "known_error": "In our tests on 74 crystals, 83 quadrupole couplings of various elements lay typically 10% from the measured ones, and within 25% four times in five, though small ones can be far off."}, "notes": ["The gradients are for atoms at rest. Vzz is the tensor's principal value of largest size. A coupling is the size of eQVzz/h, for the isotope's tabulated quadrupole moment Q (Stone, IAEA, INDC(NDS)-0833, 2021). A site's number counts its element's sites in the structure's order.", "Our tests had no ²H.", "The remaining notes are on the crystal's structure and ground state.", "The gap in r²SCAN is typically 20 to 30% too narrow, by our tests."], "structure": {"cell": {"a": 4.416, "c": 54.015}, "sites": [["Ba", "6c", 0, 0, 0.2008], ["Ba", "6c", 0, 0, 0.3976], ["Sr", "3a", 0, 0, 0], ["H", "6c", 0, 0, 0.0467], ["H", "6c", 0, 0, 0.15], ["H", "6c", 0, 0, 0.2517], ["H", "6c", 0, 0, 0.3473], ["H", "6c", 0, 0, 0.4485]], "relaxed_in": "r²SCAN", "starting_structure": "a calculated one from the Alexandria database"}, "values": {"sites": {"Ba1": {"Vzz_1e21_V_per_m2": 0.32, "asymmetry": 0.0, "Vzz_axis": "along c (towards a neighbouring H)", "isotope": "137Ba", "quadrupole_coupling_size_MHz": 1.84, "highest_NQR_line_MHz": 0.918}, "Ba2": {"Vzz_1e21_V_per_m2": -0.94, "asymmetry": 0.0, "Vzz_axis": "along c (towards a neighbouring H)", "isotope": "137Ba", "quadrupole_coupling_size_MHz": 5.35, "highest_NQR_line_MHz": 2.67}, "Sr": {"Vzz_1e21_V_per_m2": -1.31, "asymmetry": 0.0, "isotope": "87Sr", "quadrupole_coupling_size_MHz": 9.65, "highest_NQR_line_MHz": 1.61}, "H1": {"Vzz_1e21_V_per_m2": 0.042, "asymmetry": 0.0, "isotope": "2H", "quadrupole_coupling_size_MHz": 0.0029, "highest_NQR_line_MHz": 0.0022}, "H2": {"Vzz_1e21_V_per_m2": 0.0}, "H3": {"Vzz_1e21_V_per_m2": -0.006, "asymmetry": 0.0, "isotope": "2H", "quadrupole_coupling_size_MHz": 0.0004, "highest_NQR_line_MHz": 0.0003}, "H4": {"Vzz_1e21_V_per_m2": 0.0}, "H5": {"Vzz_1e21_V_per_m2": -0.006, "asymmetry": 0.0, "isotope": "2H", "quadrupole_coupling_size_MHz": 0.0004, "highest_NQR_line_MHz": 0.0003}}}, "ground_state": {"method": "r²SCAN", "program": "dft", "energy_above_hull_meV_per_atom": 46, "magnetic_order": "none"}, "notes_on_the_results": {"notes": ["At H2 and H4, Vzz is under 0.005 in size, and is counted as zero."]}, "run_times": {"this_property": ["r²SCAN single point with electric field gradients (15 atoms, 169 k-points): 12 s on 4 vCPUs (Intel Xeon)."]}}